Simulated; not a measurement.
{"formula": "BaTa2N4", "space_group": "Cc", "property": "dielectric response", "method": {"name": "r²SCAN perturbation theory, at 0 K", "program": "dft", "known_error": "In our tests against measurements, in r²SCAN, electronic permittivities over 5, in transition metals' compounds, were typically 16% too high (12 crystals), and static ones under 20 in those compounds were 13% off (10, mostly measured at room temperature)."}, "notes": ["The indices and the reflectance, at normal incidence, hold well below the gap and above the vibrations, and the polarisability is by Clausius and Mossotti's relation. A single permittivity is a mean over directions, and the single index and the reflectance follow from the mean electronic permittivity. The principal indices are listed lowest first, and the birefringence is their spread.", "Tensors have x along a and y in the plane of a and b, and a Born tensor is that of the atom at its site's listed position, with a row for each direction of the field. An element's sites are numbered in the structure's order.", "The listed frequencies are harmonic, at Γ and transverse, with each degenerate set given once. Stability away from Γ wasn't calculated.", "The static permittivity is for a cell that keeps its shape, so it leaves out any part from a piezoelectric strain.", "The values leave out spin–orbit coupling.", "The remaining notes are on the crystal's structure and ground state.", "The gap in r²SCAN is typically 20 to 30% too narrow, by our tests."], "caution": "Some of these results are doubtful; see the notes after them.", "values": {"static_permittivity": 11.8, "electronic_permittivity": 5.19, "ionic_permittivity": 6.63, "refractive_index": 2.28, "principal_refractive_indices": [2.184, 2.315, 2.332], "birefringence": 0.148, "reflectance_below_the_gap": 0.152, "electronic_polarisability_Å3_per_formula_unit": 18.9, "static_permittivity_tensor": [[11.2, 0, 0.8], [0, 13.6, 0], [0.8, 0, 10.7]], "electronic_permittivity_tensor": [[4.92, 0, 0.28], [0, 5.36, 0], [0.28, 0, 5.29]], "born_charges_e": [{"site": "Ba", "mean": 2.75, "tensor": [[2.89, -0.05, -0.3], [0.14, 2.39, 0.12], [-0.23, 0.28, 2.97]]}, {"site": "Ta1", "mean": 4.61, "tensor": [[3.82, -0.31, -0.59], [1.45, 5.05, 0.78], [-0.58, 0.43, 4.96]]}, {"site": "Ta2", "mean": 4.2, "tensor": [[4.07, -0.71, 1.83], [-0.53, 4.6, -0.3], [1.9, -1.04, 3.93]]}, {"site": "N1", "mean": -2.91, "tensor": [[-3.54, 1.04, -1.69], [0.46, -1.4, -0.18], [-1.44, 0.05, -3.8]]}, {"site": "N2", "mean": -3.18, "tensor": [[-3.16, -1.57, 1.85], [-1.95, -2.95, 1.95], [1.72, 1.8, -3.42]]}, {"site": "N3", "mean": -2.7, "tensor": [[-1.71, 1.49, 0.1], [1.47, -4.2, 0], [-0.38, 0.65, -2.17]]}, {"site": "N4", "mean": -2.77, "tensor": [[-2.36, 0.47, -1.21], [0.24, -3.49, 1.75], [-1.0, 1.2, -2.47]]}], "infrared_active_frequencies_cm-1": [47, 74, 75, 85, 88, 110, 111, 127, 127, 139, 143, 159, 168, 173, 180, 209, 261, 297, 303, 329, 338, 349, 371, 459, 473, 564, 570, 586, 600, 604, 631, 634, 660, 679, 695, 723, 883, 904, 970], "permittivity_that_each_adds": [1.16, 0.18, 0.69, 0.14, 0.11, 0.29, 0.02, 0.09, 0.0, 0.04, 0.05, 0.39, 0.06, 0.02, 0.01, 0.11, 0.04, 0.08, 0.0, 0.11, 0.0, 0.02, 0.0, 0.0, 0.08, 0.07, 0.16, 0.15, 0.1, 0.1, 0.22, 0.44, 0.3, 0.29, 0.51, 0.55, 0.01, 0.03, 0.0], "other_optical_frequencies_cm-1": [], "highest_polar_longitudinal_frequency_cm-1": 972}, "structure": {"cell": {"a": 8.543, "b": 13.991, "c": 6.14, "beta": 132.33}, "sites": [["Ba", "4a", 0, 0.1111, 0], ["Ta", "4a", 0.0827, 0.4337, 0.7185], ["Ta", "4a", 0.266, 0.2245, 0.7566], ["N", "4a", 0.0222, 0.2399, 0.3421], ["N", "4a", 0.1903, 0.4821, 0.5446], ["N", "4a", 0.2236, 0.3175, 0.9411], ["N", "4a", 0.2824, 0.0967, 0.9079]], "relaxed_in": "r²SCAN", "starting_structure": "a calculated one from the Alexandria database"}, "ground_state": {"method": "r²SCAN", "program": "dft", "energy_above_hull_meV_per_atom": 34, "magnetic_order": "none"}, "notes_on_the_results": {"notes": ["The k-mesh may be coarse for the vibrations. It wasn't refined further, since a small error in their forces would change the static permittivity by under 4%.", "Of the 6.63 that the ions add to the mean permittivity, 1.16 comes from the vibration at 47 cm⁻¹ (kinetic energy 72% Ba and 24% Ta), 0.69 from that at 75 cm⁻¹ (55% Ta and 35% Ba) and 0.55 from that at 723 cm⁻¹ (94% N). The polar vibrations' mean frequency, weighted by what each adds and taken over inverse squares, is 93 cm⁻¹.", "The lowest optical vibration's kinetic energy is 72% Ba and 24% Ta, and the highest one's 99% N.", "The remaining notes are on the crystal's structure and ground state.", "The crystal lies 34 meV per atom above another structure of this formula, one from the Materials Project in space group Pa-3."]}, "run_times": {"this_property": ["r²SCAN DFPT Γ-point phonons, permittivity and Born charges with their ground state (14 atoms, 32 k-points, further k-points of its own for the field's response): 33 s on 16 vCPUs (AMD EPYC)."]}}